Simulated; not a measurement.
{"formula": "LaTaON2", "space_group": "Pmc2_1", "property": "elastic stiffness", "method": {"name": "r²SCAN, from the stresses under strains of about 1% with the atoms relaxed, at 0 K", "program": "dft", "known_error": "In our tests of r²SCAN on semiconductors and insulators without moments, the bulk modulus was typically 6% from the measured one (167 crystals), and the shear modulus 4%, mostly too high (57)."}, "notes": ["The constants are the independent ones, in Voigt's notation, with x along a and y in the plane of a and b.", "The first three moduli are a polycrystal's, as Hill's means of Reuss's and Voigt's bounds, and they give the sound speeds and the Debye temperature. The hydrostatic bulk modulus is a single crystal's, in the limit of zero pressure. The minimum conductivity is Cahill's estimate of what vibrations alone would carry in the same solid fully disordered, at high temperature, and isn't the crystal's.", "An elastically stable crystal can still have unstable vibrations.", "The values leave out spin–orbit coupling.", "The remaining notes are on the crystal's structure and ground state.", "The gap in r²SCAN is typically 20 to 30% too narrow, by our tests."], "values": {"bulk_modulus_GPa": 179, "shear_modulus_GPa": 100, "young_modulus_GPa": 253, "poisson_ratio": 0.26, "elastically_stable": true, "elastic_constants_GPa": {"C11": 402, "C12": 150, "C13": 138, "C22": 329, "C23": 78.7, "C33": 228, "C44": 69.7, "C55": 123, "C66": 130}, "density_g_per_cm3": 9.06, "hydrostatic_bulk_modulus_GPa": 169, "bulk_modulus_bounds_GPa": [169, 188], "shear_modulus_bounds_GPa": [96.2, 104], "universal_anisotropy_index": 0.52, "bulk_over_shear_modulus": 1.79, "young_moduli_along_x_y_z_GPa": [284, 269, 178], "linear_compressibilities_along_x_y_z_per_TPa": [0.61, 1.97, 3.33], "longitudinal_sound_speed_km_per_s": 5.87, "transverse_sound_speed_km_per_s": 3.32, "mean_sound_speed_km_per_s": 3.7, "debye_temperature_K": 464, "minimum_lattice_thermal_conductivity_W_per_m_K": 1.2}, "structure": {"cell": {"a": 4.083, "b": 5.685, "c": 5.747}, "sites": [["La", "2a", 0, 0.2477, 0], ["Ta", "2b", 0.5, 0.2594, 0.4846], ["O", "2b", 0.5, 0.0583, 0.1437], ["N", "2a", 0, 0.2185, 0.4501], ["N", "2b", 0.5, 0.4587, 0.7545]], "relaxed_in": "r²SCAN", "starting_structure": "a calculated one from the Open Quantum Materials Database"}, "ground_state": {"method": "r²SCAN", "program": "dft", "energy_above_hull_meV_per_atom": 11, "magnetic_order": "none"}, "notes_on_the_results": {"notes": ["The remaining notes are on the crystal's structure and ground state.", "The crystal lies 11 meV per atom above another structure of this formula, one from OQMD in space group P1."]}, "run_times": {"this_property": ["r²SCAN relaxation in a fixed cell for the elastic constants, 6 runs (10 atoms, 175 k-points): from 12 s (7 steps) to 20 s (6 steps) on 16 vCPUs (AMD EPYC), summing to 95 s.", "r²SCAN relaxation in a fixed cell for the elastic constants (10 atoms, 175 k-points, 2 steps): 14 s on 4 vCPUs (Intel Xeon).", "Together these used 26 vCPU-minutes."]}}